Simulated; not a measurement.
{"formula": "CrIrF6", "space_group": "R-3", "property": "electronic permittivity and Born charges", "method": {"name": "HSE06 perturbation theory, with the ions held, on the structure from r²SCAN+U (U = 1 eV on Cr), in its magnetic order", "program": "dft", "known_error": "In our tests of HSE06 on 15 magnetic insulators, beside four in which it gave no value or didn't finish, the electronic permittivity was typically 6% from the measured one, and no crystal's mean error was much over 10%, except in two compounds of Eu, whose values were 20 and 51% too high."}, "notes": ["The indices and the reflectance, at normal incidence, hold well below the gap and above the vibrations, and the polarisability is by Clausius and Mossotti's relation. A single permittivity is a mean over directions, and the single index and the reflectance follow from the mean electronic permittivity. The principal indices are listed lowest first, and the birefringence is their spread.", "Tensors have x along a and y in the plane of a and b, and a Born tensor is that of the atom at its site's listed position, with a row for each direction of the field.", "The structure's stability wasn't tested in HSE06.", "The values leave out spin–orbit coupling.", "The remaining notes are on the crystal's structure and ground state.", "In our tests on five chlorides and bromides, the gap in r²SCAN with a U was up to 1.5 eV too narrow. We have tested no fluoride, whose gap may be several eV too narrow.", "With spin–orbit coupling a gap in r²SCAN+U is usually too narrow, so it needn't be nearer the real one than the gap without.", "r²SCAN+U can choose the wrong magnetic order, or give one to a crystal that really has none."], "values": {"electronic_permittivity": 3.02, "refractive_index": 1.74, "principal_refractive_indices": [1.721, 1.721, 1.767], "birefringence": 0.045, "reflectance_below_the_gap": 0.072, "electronic_polarisability_Å3_per_formula_unit": 9.07, "electronic_permittivity_tensor": [[2.96, 0, 0], [0, 2.96, 0], [0, 0, 3.12]], "born_charges_e": [{"site": "Cr", "mean": 3.69, "tensor": [[3.54, 0.66, 0], [-0.66, 3.54, 0], [0, 0, 4.0]]}, {"site": "Ir", "mean": 2.85, "tensor": [[2.79, -0.39, 0], [0.39, 2.79, 0], [0, 0, 2.97]]}, {"site": "F", "mean": -1.09, "tensor": [[-1.29, 0.45, -0.8], [0.54, -0.82, 0.51], [-0.82, 0.48, -1.16]]}]}, "structure": {"cell": {"a": 4.917, "c": 13.553}, "sites": [["Cr", "3a", 0, 0, 0], ["Ir", "3b", 0, 0, 0.5], ["F", "18f", -0.0194, 0.3232, 0.4148]], "relaxed_in": "r²SCAN+U (U = 1 eV on Cr)", "starting_structure": "a calculated one from the Open Quantum Materials Database"}, "ground_state": {"method": "r²SCAN+U", "program": "dft", "energy_above_hull_meV_per_atom": 10, "magnetic_order": "ferromagnetic"}, "run_times": {"this_property": ["HSE06 single point (8 atoms, 4×4×4 k-mesh, spin-polarised): 10 s on 16 vCPUs (Intel Xeon).", "HSE06 DFPT permittivity and Born charges with their ground state (8 atoms, 4×4×4 k-mesh, further k-points of its own for the field's response, spin-polarised): 2.5 min on 16 vCPUs (Intel Xeon).", "Together these used 43 vCPU-minutes."]}}